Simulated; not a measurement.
{"formula": "ScPd3", "space_group": "Pm-3m", "property": "surface energy and work function", "of": {"face": "(1 1 0)", "termination": "half a plane of Pd, with ScPd at 1.40 Å beneath it as cut"}, "method": {"name": "r²SCAN on a slab", "program": "dft", "known_error": "In our r²SCAN tests, work functions were 0.2 eV too low on average and up to 0.7 (37 faces of 16 crystals), and five elements' mean surface energies within 21% of measurement; compounds' are untested."}, "notes": ["The surface stress is rough: in our test on one face of a metal, it went from 0.8 to 1.9 N/m with the mesh and the thickness.", "The cut leaves half of one plane on each side, and a face that ends in a whole plane can have very different values.", "The cut breaks 26.9 Pd–Pd (2.81 Å) and 26.9 Sc–Pd (2.81 Å) bonds per nm², for the two new faces together.", "The slab is bare and stoichiometric. A learned potential (PET-OMat) chose its cut and starting positions, from which r²SCAN relaxed it. A reconstruction may have been missed, and no other thickness was tried."], "values": {"surface_energy_J_per_m2": 1.79, "work_function_eV": 4.23, "tensile_surface_stress_averaged_over_directions_N_per_m": 1.1, "outer_atoms_move_out_from_slab_middle_A": {"Pd": -0.14}}, "structure": {"cell": {"a": 3.974}, "sites": [["Sc", "1a", 0, 0, 0], ["Pd", "3c", 0, 0.5, 0.5]], "relaxed_in": "r²SCAN", "starting_structure": "a measured one from the Crystallography Open Database", "slab": {"atoms": 48, "thickness_A": 16.9, "surface_cell": {"a": 5.62, "b": 7.95, "gamma": 90.0}}}, "ground_state": {"method": "r²SCAN", "program": "dft", "energy_above_hull_meV_per_atom": 0, "magnetic_order": "none"}, "notes_on_the_results": {"notes": ["Another cut of this face gives 1.81 J/m², as the mean of its two sides."]}, "run_times": {"this_property": ["The learned potential PET-OMat, first guess at the structure, which DFT may not use (4 atoms): 11 s on 4 vCPUs (AMD EPYC).", "The learned potential PET-OMat, screening and relaxations of candidate slabs, 3 runs (at most 112 atoms): from 18 s (1 face) to 47 s (8 faces) on 16 vCPUs (Intel Xeon), summing to 88 s.", "r²SCAN relaxation in a fixed cell, 4 runs (cell with vacuum): from 15 s (16 atoms, 100 k-points, 4 steps) to 58 s (48 atoms, 35 k-points, 4 steps) on 16 vCPUs (AMD EPYC), summing to 2.1 min.", "r²SCAN single point, 3 runs (cell with vacuum): from 16 s (28 atoms, 100 k-points) to 67 s (48 atoms, 70 k-points) on 16 vCPUs (AMD EPYC), summing to 2.3 min.", "r²SCAN single point, 5 runs: from 21 s (4 atoms, 3,332 k-points) to 67 s (8 atoms, 1,680 k-points) on 4 vCPUs (AMD EPYC), summing to 3.7 min.", "Together these used 1.8 vCPU-hours.", "These runs were for 4 cuts of its faces together."]}}